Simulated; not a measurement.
{"formula": "Ba5Ga", "space_group": "P4/mmm", "property": "magnetic ground state among collinear orders", "method": {"name": "r²SCAN", "program": "dft", "known_error": "On metals with no moment on V to Ni or in an f shell in our tests, it told rightly whether a magnet has a net moment or is an antiferromagnet in 4 of 7, gave moments to 7 of 18 that have no magnetic order, and made weak magnets' moments several times too large. Its competing phases and elements may have used any of our builds. Put on one zero, their energies agreed within 0.13 meV per atom in nine of ten, but about one magnetic run in fifty ended in another state."}, "notes": ["The moments are spins alone, and a site's is that within a sphere whose radius is about 0.4 of its atom's shortest bond.", "A label such as Ba2 counts that element's sites, in the structure's order."], "caution": "Some of these results are doubtful; see the notes after them.", "structure": {"cell": {"a": 4.191, "c": 18.853}, "sites": [["Ba", "1a", 0, 0, 0], ["Ba", "2g", 0, 0, 0.3996], ["Ba", "2h", 0.5, 0.5, 0.1966], ["Ga", "1d", 0.5, 0.5, 0.5]], "relaxed_in": "r²SCAN", "starting_structure": "a calculated one from the Alexandria database"}, "values": {"magnetic_order": "antiferromagnetic", "kind_of_order_is_decided_in_this_method": true, "net_moment_μB_per_formula_unit": 0.0, "site_moments_μB": {"Ba2": [0.05, -0.05], "Ba3": [0.05, -0.05], "Ga": [0.22, -0.22]}}, "ground_state": {"method": "r²SCAN", "program": "dft", "energy_above_hull_meV_per_atom": 7}, "notes_on_the_results": {"notes": ["By their coarse meshes of k-points, the list's energies can be several meV off.", "Spins are parallel out to 18.74 Å, and opposed in all of the Ga–Ga pairs at 18.85 Å and in all at 19.31 Å. The spins form alternating (001) layers, 18.9 Å apart. DFT often gives a metal weak moments that the real one lacks, so this one's may not be real.", "This is the lowest state found from seven collinear starts. The list's distances and energies, per Ga, are from rougher runs with fewer k-points, on the structure relaxed from parallel spins. With the two compared states relaxed and with the full k-points, this state lies 77 meV per Ga below the state whose large Ga spins are parallel."]}}